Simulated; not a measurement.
{"formula": "SrCd2CoF8", "space_group": "P2/m", "property": "electric field gradients and quadrupole couplings", "method": {"name": "r²SCAN+U (U = 2.3 eV on Co)", "program": "dft", "known_error": "In our tests on 74 crystals, none a known magnet or with a U, 83 quadrupole couplings lay typically 10% from the measured ones, but small ones can be far off, and in four salts with nearly degenerate d orbitals Fe's Mössbauer splittings were mostly 1.6 to 3 times too large."}, "notes": ["The gradients are for atoms at rest. Vzz is the tensor's principal value of largest size. A coupling is the size of eQVzz/h, for the isotope's tabulated quadrupole moment Q (Stone, IAEA, INDC(NDS)-0833, 2021). A site's number counts its element's sites in the structure's order.", "The gradients are those of the magnetic state, whose order, uneven filling of the orbitals or slight distortion can give a site a gradient or an asymmetry that the structure's symmetry forbids. Where it makes a site's atoms differ, the largest is given. An NQR line leaves out the hyperfine field of that order, which would split it.", "The remaining notes are on the crystal's structure and ground state.", "In our tests on five chlorides and bromides, the gap in r²SCAN with a U was up to 1.5 eV too narrow. We have tested no fluoride, whose gap may be several eV too narrow.", "r²SCAN+U can choose the wrong magnetic order, or give one to a crystal that really has none."], "caution": "The crystal's structure or ground state is in some doubt; see the notes after the results.", "structure": {"cell": {"a": 3.889, "b": 7.501, "c": 5.389, "beta": 91.51}, "sites": [["Sr", "1a", 0, 0, 0], ["Cd", "2l", 0.5, 0.2651, 0.5], ["Co", "1b", 0, 0.5, 0], ["F", "2m", 0.495, 0, 0.7328], ["F", "2n", 0.48, 0.5, 0.2306], ["F", "4o", 0.0117, 0.2761, 0.752]], "relaxed_in": "r²SCAN+U (U = 2.3 eV on Co)", "starting_structure": "a calculated one from the Alexandria database"}, "values": {"sites": {"Sr": {"Vzz_1e21_V_per_m2": -0.75, "asymmetry": 0.56, "isotope": "87Sr", "quadrupole_coupling_size_MHz": 5.5, "highest_NQR_line_MHz": 0.894}, "Cd": {"Vzz_1e21_V_per_m2": 2.05, "asymmetry": 0.35}, "Co": {"Vzz_1e21_V_per_m2": 3.84, "asymmetry": 0.32, "Vzz_axis": "at 77° to its shortest bond (to F)", "isotope": "59Co", "quadrupole_coupling_size_MHz": 39.0, "highest_NQR_line_MHz": 8.27}, "F1": {"Vzz_1e21_V_per_m2": 3.89, "asymmetry": 0.32}, "F2": {"Vzz_1e21_V_per_m2": 2.01, "asymmetry": 0.47}, "F3": {"Vzz_1e21_V_per_m2": -3.72, "asymmetry": 0.78}}}, "ground_state": {"method": "r²SCAN+U", "program": "dft", "energy_above_hull_meV_per_atom": 50, "magnetic_order": "antiferromagnetic"}, "notes_on_the_results": {"notes": ["By Löwdin's projections, Co's d orbitals hold 7.17 electrons, and dxy + dx²−y² − (dxz + dyz)/2 − dz² is +0.04, with z along the axis of Vzz. These counts move charge from anions to cations, so they compare only between sites with like neighbours, and to about 0.03 electron. A positive imbalance makes Vzz more positive, but uneven p orbitals, which aren't counted, often outweigh it.", "The remaining notes are on the crystal's structure and ground state.", "The electrons with a U may settle in several states, and this is the lowest that a search found in this cell."]}, "run_times": {"this_property": ["r²SCAN+U single point with electric field gradients (24 atoms, 128 k-points, spin-polarised): 78 s on 16 vCPUs (Intel Xeon).", "r²SCAN+U single point (24 atoms, 128 k-points, spin-polarised): 96 s on 16 vCPUs (Intel Xeon).", "Together these used 46 vCPU-minutes."]}}